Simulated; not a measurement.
{"formula": "Zn3Ga2Al3", "space_group": "Cmcm", "property": "electric field gradients and quadrupole couplings", "method": {"name": "r²SCAN", "program": "dft", "known_error": "In our tests on 74 crystals, 83 quadrupole couplings of various elements lay typically 10% from the measured ones, and within 25% four times in five, though small ones can be far off."}, "notes": ["The gradients are for atoms at rest. Vzz is the tensor's principal value of largest size. A coupling is the size of eQVzz/h, for the isotope's tabulated quadrupole moment Q (Stone, IAEA, INDC(NDS)-0833, 2021). A site's number counts its element's sites in the structure's order."], "caution": "Some of these results are doubtful; see the notes after them.", "values": {"sites": {"Zn1": {"Vzz_1e21_V_per_m2": -1.37, "asymmetry": 0.5, "isotope": "67Zn", "quadrupole_coupling_size_MHz": 4.04, "highest_NQR_line_MHz": 1.16}, "Zn2": {"Vzz_1e21_V_per_m2": -1.75, "asymmetry": 0.6, "isotope": "67Zn", "quadrupole_coupling_size_MHz": 5.17, "highest_NQR_line_MHz": 1.46}, "Ga": {"Vzz_1e21_V_per_m2": 3.0, "asymmetry": 0.07, "isotope": "69Ga", "quadrupole_coupling_size_MHz": 12.4, "highest_NQR_line_MHz": 6.21}, "Al1": {"Vzz_1e21_V_per_m2": -0.77, "asymmetry": 0.75, "Vzz_axis": "along c", "isotope": "27Al", "quadrupole_coupling_size_MHz": 2.72, "highest_NQR_line_MHz": 0.751}, "Al2": {"Vzz_1e21_V_per_m2": -0.46, "asymmetry": 0.41, "Vzz_axis": "at 52° to its shortest bond (to Zn)", "isotope": "27Al", "quadrupole_coupling_size_MHz": 1.64, "highest_NQR_line_MHz": 0.477}}}, "structure": {"cell": {"a": 3.866, "b": 11.755, "c": 11.794}, "sites": [["Zn", "4c", 0, 0.0841, 0.25], ["Zn", "8f", 0, 0.0741, 0.5949], ["Ga", "8f", 0, 0.2637, 0.0877], ["Al", "4c", 0, 0.7592, 0.25], ["Al", "8f", 0, 0.4169, 0.5846]], "relaxed_in": "r²SCAN", "starting_structure": "a calculated one from the Alexandria database"}, "ground_state": {"method": "r²SCAN", "program": "dft", "energy_above_hull_meV_per_atom": 100, "magnetic_order": "none"}, "notes_on_the_results": {"notes": ["At Al2, a coarser mesh of k-points changes the gradient by 10%.", "By Löwdin's projections, Al1's p orbital along the axis of Vzz holds 0.75 electrons, and the two across it 0.80 each on average; Al2's p orbital along the axis of Vzz holds 0.77 electrons, and the two across it 0.86 each on average. These counts move charge from anions to cations, so they compare only between sites with like neighbours, and to about 0.03 electron. In our tests an imbalance of under 0.2 electron followed the gradient poorly.", "At Zn1, Zn2 and Ga, a coarser mesh of k-points may change the gradient by up to a quarter, or by 0.04 × 10²¹ V/m² where it is small."]}, "run_times": {"this_property": ["r²SCAN single point with electric field gradients, 2 runs (16 atoms): 15 s (324 k-points) and 35 s (768 k-points) on 16 vCPUs (Intel Xeon).", "r²SCAN single point (16 atoms, 324 k-points): 9 s on 16 vCPUs (AMD EPYC).", "Together these used 16 vCPU-minutes."]}}